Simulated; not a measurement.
{"formula": "Pd2ZrSn", "space_group": "Fm-3m", "property": "relaxed structure and ground state", "method": {"name": "OFR2", "program": "VASP 6.6.1", "in_general": "The crystal is relaxed with density functional theory in VASP, a plane-wave PAW code, using OFR2, a meta-GGA functional that takes the density's Laplacian in place of the orbitals' kinetic energy, with spin. DFT starts from a learned potential's guess (PET-MAD or PET-OMat) where that lies near the starting structure, and from the starting structure too where the guess goes far. A few collinear magnetic orders are tried wherever a moment survives, and the relaxation keeps the starting symmetry unless such an order lowers it. All this is at 0 K, for perfectly ordered crystals, without zero-point energy, spin–orbit coupling, a Hubbard U or long-range dispersion forces. VASP gives the energies, forces and stresses, and our own optimiser moves the atoms and the cell, with the stress corrected for the finite cutoff. In our tests 14 of 17 magnets with up to four atoms gave a result, for 4 to 38 core-hours each, and most larger ones hadn't after three hours on 16 CPUs. Its stress missed its energy's slope by enough to move the volumes of elemental H, Mn and Fe by 4 to 5%, and its forces on Zr were noisy by up to 0.08 eV/Å. Two elements that it doesn't take here converged in it to energies that seem too low by over 0.1 eV per atom, and a compound could do the same.", "caveats": ["In our tests this functional took one or more elements, which it isn't run on, to energies that seem too low by over 0.1 eV per atom. A compound could do the same."]}, "values": {"volume_Å3_per_atom": 17.65, "density_g_per_cm3": 9.95, "formation_energy_eV_per_atom": -0.743, "band_gap_eV": 0.0, "magnetic_order": "none"}, "structure": {"cell": {"a": 6.56}, "sites": [["Pd", "8c", 0.25, 0.25, 0.25], ["Zr", "4a", 0, 0, 0], ["Sn", "4b", 0.5, 0.5, 0.5]], "relaxed_in": "OFR2", "starting_structure": "a calculated one from the Materials Cloud three-dimensional crystals database, as copied in the data set Massive Atomic Diversity", "before_relaxation": {"space_group": "Fm-3m", "cell": {"a": 6.542}, "sites": [["Pd", "8c", 0.25, 0.25, 0.25], ["Zr", "4a", 0, 0, 0], ["Sn", "4b", 0.5, 0.5, 0.5]]}}, "notes_on_the_results": {"notes": ["Relaxed Pd₂ZrSn: space group Fm-3m, 4 atoms in the primitive cell, 17.65 Å³ per atom, 9.95 g/cm³", "Neighbours: Pd has 4 Sn at 2.84 Å, 4 Zr at 2.84 Å and 6 Pd at 3.28 Å. Zr has 8 Pd at 2.84 Å and 6 Sn at 3.28 Å. Sn has 8 Pd at 2.84 Å and 6 Zr at 3.28 Å.", "Formation energy: −0.743 eV per atom, from fcc Pd (space group Fm-3m, ferromagnetic in OFR2, unlike the real metal), hcp Zr (space group P6_3/mmc) and grey Sn (space group Fd-3m).", "Magnetism: no moments. No lower state came from starting with parallel spins.", "Band gap (OFR2): none, so it is a metal. The density of states at the Fermi level, averaged over about 0.1 eV, is 0.43 per eV per atom."]}, "run_times": {"this_calculation": ["VASP, OFR2 single point, 3 runs (4 atoms, light settings): from 12 min (4×4×4 k-mesh, spin-polarised) to 18 min (7×7×7 k-mesh, spin-polarised) on 4 vCPUs (AMD EPYC), summing to 43 min.", "The learned potential PET-OMat, finite-difference Hessian to precondition DFT's relaxation, 2 runs (4 atoms): 11 to 20 s each on 4 vCPUs.", "VASP, OFR2 relaxation (4 atoms, 7×7×7 k-mesh, 3 steps): 12 min on 4 vCPUs (Intel Xeon).", "VASP, OFR2 relaxation (4 atoms, 12×12×12 k-mesh, 3 steps): 20 min on 16 vCPUs (AMD EPYC).", "VASP, OFR2 single point with band energies (4 atoms, 9×9×9 k-mesh, bands at 72 k-points): 19 min on 4 vCPUs (AMD EPYC).", "Together these used 10 vCPU-hours."]}}